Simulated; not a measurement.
{"formula": "TlAgNpBr6", "space_group": "P-31c", "property": "relaxed structure and formation energy", "method": {"name": "r²SCAN+rVV10", "program": "dft", "known_error": "On compounds of Pa to Cm in our tests, with or without rVV10, it missed over 50 measured formation enthalpies by 0.07 to 0.08 eV per atom and 147 volumes by 2.2% on average."}, "notes": ["A learned potential took the relaxation's first steps, and DFT finished it. No distortion of lower symmetry was looked for, except any that an order of spins or orbitals brings, so the crystal may be unstable against one.", "The values with spin–orbit coupling rest on a further run, with no atom moved and the spins started along c. All the others leave it out. With Pa to Cm we haven't tested the coupling's effect on the formation energy against measurement, and it can differ much between functionals and between programs.", "The hull is built from a list of measured and predicted phases of these elements, in the same method. Most of those were relaxed by a learned potential and then loosely by DFT, which in a few left the potential's cell as it was.", "In our tests the cohesive energies of 22 transition metals missed by 0.4 eV per atom on average, and a compound carries its elements' errors in proportion.", "In our tests the cohesive energies of Th to Cm missed by up to 1 eV per atom.", "Without spin–orbit coupling, which lowers free atoms of Tl, Pb, Bi and Po, the cohesive energy is too high.", "The formation energy is relative to hcp Tl, fcc Ag, α-Np and solid Br₂.", "Our list of phases has no other structure of this formula, so none was compared.", "A partly filled 5f shell has several states in r²SCAN, and a calculation can end in one that is up to 0.1 eV per atom above the lowest, with another gap and another ranking of the magnetic orders.", "The moments on neptunium are the spins alone, without the orbital moment, which opposes the spin and is usually as large or larger. The real moments on neptunium, and their order, may be quite different, or they may vanish.", "Neptunium has no stable isotope, so this crystal is radioactive.", "r²SCAN+rVV10 can choose the wrong magnetic order, or give one to a crystal that really has none."], "caution": "Some of these results are doubtful; see the notes after them.", "values": {"formation_energy_eV_per_atom": -1.208, "energy_above_hull_meV_per_atom": 31, "cohesive_energy_eV_per_atom": 3.36, "band_gap_eV": 1.06, "gap_is_direct": true, "least_direct_gap_eV": 1.06, "density_g_per_cm3": 5.45, "volume_Å3_per_atom": 34.83, "magnetic_order": "ferromagnetic", "kind_of_order_is_decided_in_this_method": false, "net_moment_μB_per_formula_unit": 3.0, "formation_energy_with_spin_orbit_eV_per_atom": -1.183, "band_gap_with_spin_orbit_eV": 1.01, "dimensions_of_bonding": 3, "is_polar": false, "nearest_neighbours_Å": {"Np–Br": 2.77, "Ag–Br": 2.86, "Tl–Br": 3.22}, "neighbours": {"Tl": "6 Br at 3.22 Å [TlBr₆ octahedron]", "Ag": "6 Br at 2.86 Å [AgBr₆ octahedron, angles 84 to 96°]", "Np": "6 Br at 2.77 Å [NpBr₆ octahedron, angles 87 to 96°]", "Br": "1 Np at 2.77 Å, 1 Ag at 2.86 Å and 1 Tl at 3.22 Å"}, "lowest_mixture_of_other_formulas": [{"formula": "Ag2NpBr6", "space_group": "R-3", "share_of_atoms": 0.5, "formation_energy_eV_per_atom": -1.099, "structure_is_from": "Alexandria"}, {"formula": "Tl2NpBr6", "space_group": "P2_1/c", "share_of_atoms": 0.5, "formation_energy_eV_per_atom": -1.379, "structure_is_from": "Alexandria"}], "energy_above_that_mixture_meV_per_atom": 31}, "structure": {"cell": {"a": 7.185, "c": 14.019}, "sites": [["Tl", "2b", 0, 0, 0], ["Ag", "2c", "1/3", "2/3", 0.25], ["Np", "2d", "2/3", "1/3", 0.25], ["Br", "12i", 0.0088, 0.3692, 0.6333]], "relaxed_in": "r²SCAN+rVV10", "before_relaxation": {"source": "a calculated one from the Alexandria database", "space_group": "P-31c", "cell": {"a": 7.294, "c": 14.689}, "sites": [["Tl", "2b", 0, 0, 0], ["Ag", "2c", "1/3", "2/3", 0.25], ["Np", "2d", "2/3", "1/3", 0.25], ["Br", "12i", 0.0128, 0.3679, 0.6389]]}}, "notes_on_the_results": {"notes": ["Through its 6 Br, Tl shares corners with 6 Ag and 6 Np. Through its 6 Br, Ag shares edges with 3 Np, and corners with 6 Tl. Through its 6 Br, Np shares edges with 3 Ag, and corners with 6 Tl.", "The magnetic order is undecided, since the lowest states are too close to rank with confidence. The spins lie 7.2 Å or more apart and hardly couple, so they would be paramagnetic at all but the lowest temperatures.", "The band gap is direct, at a point near k = (0.33, 0.33, 0.44). Both edges of the gap belong to the majority spin. r²SCAN puts the filled 5f levels of neptunium too high and the empty ones too low, so the real gap may be much wider than r²SCAN's, as it was by 1.5 to 2 eV in our tests of three dioxides. Here k is in the reciprocal axes of the conventional cell."]}, "run_times": {"relaxation_and_ground_state": ["The learned potential PET-OMat, first guess at the structure, which DFT may not use (18 atoms): 8 s on 4 vCPUs (AMD EPYC).", "r²SCAN+rVV10 single point, 7 runs (spin-polarised): from 20 s (18 atoms, 32 k-points, light settings) to 59 s (36 atoms, 16 k-points, light settings) on 16 vCPUs, summing to 4.0 min.", "r²SCAN+rVV10 single point (18 atoms, 32 k-points, light settings): 18 s on 4 vCPUs (AMD EPYC).", "r²SCAN+rVV10 relaxation, 3 runs (18 atoms, spin-polarised): from 52 s (75 k-points, 2 steps) to 5.2 min (32 k-points, 13 steps) on 16 vCPUs, summing to 7.3 min.", "r²SCAN+rVV10 single point with band energies, 3 runs (18 atoms, spin-polarised): from 30 s (12 k-points, bands at 13 k-points) to 94 s (75 k-points, bands at 30 k-points) on 16 vCPUs (Intel Xeon), summing to 3.3 min.", "r²SCAN+rVV10+SOC single point with band energies (18 atoms, 12 k-points, bands at 13 k-points): 3.5 min on 16 vCPUs (Intel Xeon).", "Together these used 4.9 vCPU-hours."]}}